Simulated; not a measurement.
{"formula": "C18H12FeN5O3", "space_group": "P2_1", "property": "relaxed structure and formation energy", "method": {"name": "r²SCAN+rVV10", "program": "dft", "known_error": "On molecular and organic crystals with hydrogen in our tests, none with a Hubbard U, it put 14 formation energies 0.1 eV per atom below their measured enthalpies, and made volumes 5% too small, on average. Its competing phases and elements may have used any of our builds. Put on one zero, their energies agreed within 0.13 meV per atom in nine of ten, but about one magnetic run in fifty ended in another state."}, "notes": ["The hull is built from a list of measured and predicted phases of these elements, in the same method. Most of those were relaxed by a learned potential and then loosely by DFT, which in a few left the potential's cell as it was.", "In our tests the cohesive energies of 22 transition metals missed by 0.4 eV per atom on average, and a compound carries its elements' errors in proportion.", "The formation energy leaves out zero-point energy, which matters with so much hydrogen.", "The cohesive energy is relative to free atoms, and not to free molecules.", "An organic compound can lie far above the hull and still keep, since its bonds change only over high barriers.", "The groups are judged by their atoms' distances, and leave out bonds to metals.", "A label such as C1 counts that element's sites, in the structure's order.", "The formation energy is relative to ferromagnetic bcc Fe, graphite, O₂ molecules, N₂ molecules and H₂ molecules.", "Our list of phases has no other structure of this formula, so none was compared.", "Without a U, the gap in r²SCAN+rVV10 of a compound with moments on an open d shell can be several times too narrow.", "r²SCAN+rVV10 can choose the wrong magnetic order, or give one to a crystal that really has none."], "caution": "Some of these results are doubtful; see the notes after them.", "values": {"formation_energy_eV_per_atom": -0.104, "energy_above_hull_meV_per_atom": 259, "cohesive_energy_eV_per_atom": 5.34, "band_gap_eV": 1.51, "gap_is_direct": false, "least_direct_gap_eV": 1.7, "density_g_per_cm3": 1.75, "volume_Å3_per_atom": 9.76, "magnetic_order": "ferromagnetic", "kind_of_order_is_decided_in_this_method": false, "net_moment_μB_per_formula_unit": 1.0, "covalent_groups_of_non_metals_per_formula_unit": {"C18H12N4O2": 1, "NO": 1}, "dimensions_of_bonding": 0, "is_polar": true, "nearest_neighbours_Å": {"C–H": 1.08, "O–N": 1.18, "C–O": 1.23, "C–N": 1.33, "Fe–N": 1.67}, "neighbours": {"Fe": "5 N (1 at 1.67 and 4 at 1.88 to 2.03 Å) [distorted FeN₅ square pyramid]", "C1 and C7": "1 H at 1.08 Å, 1 N at 1.33 to 1.34 Å and 1 C at 1.39 Å (N–C–C 123°)", "C2, C3, C4, C8, C10, C13, C14, C16, C17 and C18": "1 H at 1.08 to 1.09 Å and 2 C at 1.38 to 1.39 Å (C–C–C 118 to 121°)", "C5, C9, C11 and C12": "1 N at 1.35 to 1.39 Å and 2 C at 1.38 to 1.49 Å", "C6 and C15": "1 O at 1.23 Å, 1 N at 1.35 to 1.36 Å and 1 C at 1.49 Å", "O1": "1 N at 1.18 Å", "O2 and O3": "1 C at 1.23 Å", "N1": "1 O at 1.18 Å and 1 Fe at 1.67 Å (O–N–Fe 142°)", "N2, N3, N4 and N5": "2 C at 1.33 to 1.39 Å (118 to 126° apart) and 1 Fe at 1.88 to 2.03 Å", "H1, H2, H3, H4, H5, H6, H7, H8, H9, H10, H11 and H12": "1 C at 1.08 to 1.09 Å"}, "lowest_mixture_of_other_formulas": [{"formula": "C", "share_of_atoms": 0.421}, {"formula": "NH4CH2O2N", "space_group": "Ibam", "share_of_atoms": 0.235, "formation_energy_eV_per_atom": -0.731, "structure_is_from": "the Materials Project"}, {"formula": "NH3", "space_group": "P2_13", "share_of_atoms": 0.188, "formation_energy_eV_per_atom": -0.365, "structure_is_from": "the Materials Project"}, {"formula": "C3H6N6", "space_group": "P2_1/c", "share_of_atoms": 0.096, "formation_energy_eV_per_atom": -0.23}, {"formula": "Fe3O4", "space_group": "Fd-3m", "share_of_atoms": 0.06, "formation_energy_eV_per_atom": -1.677, "structure_is_from": "the Materials Project"}], "energy_above_that_mixture_meV_per_atom": 259}, "structure": {"cell": {"a": 6.842, "b": 12.518, "c": 8.927, "beta": 95.46}, "sites": [["Fe", "2a", 0.1689, -0.0007, 0.015], ["C", "2a", -0.0038, 0.1367, 0.7502], ["C", "2a", 0.0398, 0.5731, 0.5035], ["C", "2a", 0.0338, 0.9755, 0.5498], ["C", "2a", 0.0595, 0.6546, 0.401], ["C", "2a", 0.0891, 0.9641, 0.7021], ["C", "2a", 0.1651, 0.8606, 0.7664], ["C", "2a", 0.216, 0.2367, 0.0882], ["C", "2a", 0.2769, 0.3206, 0.183], ["C", "2a", 0.3016, 0.7901, 0.0093], ["C", "2a", 0.3178, 0.6819, 0.976], ["C", "2a", 0.3527, 0.1136, 0.2591], ["C", "2a", 0.3768, 0.8296, 0.1522], ["C", "2a", 0.3766, 0.299, 0.3222], ["C", "2a", 0.4107, 0.6139, 0.0839], ["C", "2a", 0.4064, 0.9996, 0.2885], ["C", "2a", 0.4167, 0.193, 0.3593], ["C", "2a", 0.4752, 0.761, 0.2569], ["C", "2a", 0.4901, 0.653, 0.2223], ["O", "2a", 0.1045, 0.4124, 0.8232], ["O", "2a", 0.1759, 0.7803, 0.6881], ["O", "2a", 0.5012, 0.9711, 0.4059], ["N", "2a", 0.0382, 0.4727, 0.9068], ["N", "2a", 0.0732, 0.0442, 0.8022], ["N", "2a", 0.2167, 0.8703, 0.9161], ["N", "2a", 0.2499, 0.1347, 0.1253], ["N", "2a", 0.3422, 0.9385, 0.1683], ["H", "2a", 0.0264, 0.6979, 0.168], ["H", "2a", 0.0486, 0.9077, 0.4765], ["H", "2a", 0.0844, 0.5859, 0.6218], ["H", "2a", 0.12, 0.7309, 0.4384], ["H", "2a", 0.1405, 0.2524, -0.0212], ["H", "2a", 0.2447, 0.4017, 0.1466], ["H", "2a", 0.2595, 0.6526, 0.8671], ["H", "2a", 0.4224, 0.5296, 0.0578], ["H", "2a", 0.4252, 0.363, 0.3988], ["H", "2a", 0.4382, 0.099, 0.6947], ["H", "2a", 0.4623, 0.2932, 0.6371], ["H", "2a", 0.5021, 0.1695, 0.4623]], "relaxed_in": "r²SCAN+rVV10", "before_relaxation": {"source": "a measured one from the Crystallography Open Database", "space_group": "P2_1", "cell": {"a": 7.117, "b": 12.553, "c": 8.914, "beta": 94.08}, "sites": [["Fe", "2a", 0.172, 0, 0.0162], ["C", "2a", 0.0093, 0.1397, 0.7527], ["C", "2a", 0.0338, 0.5758, 0.4994], ["C", "2a", 0.0377, 0.978, 0.5507], ["C", "2a", 0.0485, 0.6572, 0.3972], ["C", "2a", 0.0945, 0.9667, 0.703], ["C", "2a", 0.1685, 0.8622, 0.7644], ["C", "2a", 0.2159, 0.237, 0.0989], ["C", "2a", 0.277, 0.3197, 0.1939], ["C", "2a", 0.2993, 0.7893, 0.005], ["C", "2a", 0.313, 0.6812, 0.9695], ["C", "2a", 0.3553, 0.1118, 0.2599], ["C", "2a", 0.3702, 0.827, 0.1483], ["C", "2a", 0.3794, 0.296, 0.3285], ["C", "2a", 0.4006, 0.6121, 0.0747], ["C", "2a", 0.4059, 0.9964, 0.2855], ["C", "2a", 0.4205, 0.1894, 0.3607], ["C", "2a", 0.4617, 0.7576, 0.2512], ["C", "2a", 0.4753, 0.6497, 0.2137], ["O", "2a", 0.1132, 0.4156, 0.8257], ["O", "2a", 0.1793, 0.7835, 0.6842], ["O", "2a", 0.4993, 0.9675, 0.3994], ["N", "2a", 0.0354, 0.4743, 0.9043], ["N", "2a", 0.0823, 0.0466, 0.8033], ["N", "2a", 0.2166, 0.8712, 0.9139], ["N", "2a", 0.2515, 0.1343, 0.1303], ["N", "2a", 0.3379, 0.9367, 0.1663], ["H", "2a", 0.0032, 0.696, 0.1774], ["H", "2a", 0.0475, 0.9202, 0.483], ["H", "2a", 0.0719, 0.5864, 0.6027], ["H", "2a", 0.0977, 0.7246, 0.429], ["H", "2a", 0.1457, 0.2542, 0.0074], ["H", "2a", 0.2491, 0.3916, 0.1673], ["H", "2a", 0.2633, 0.6553, 0.8747], ["H", "2a", 0.4095, 0.5385, 0.0516], ["H", "2a", 0.4202, 0.3509, 0.3966], ["H", "2a", 0.4639, 0.1016, 0.7164], ["H", "2a", 0.4859, 0.2831, 0.6546], ["H", "2a", 0.4923, 0.1704, 0.4507]]}}, "measured": ["Measured at 93 K: a = 7.117 Å, b = 12.553 Å, c = 8.914 Å and β = 94.08° (Journal of the American Chemical Society, 2004; COD 4112460). The relaxed volume is 4.2% smaller. In the measured cell, the relaxed fractional coordinates put every atom but H within 0.14 Å of its measured place, and every H within 0.26 Å. A measured place of H is often rough, above all where it was found with X-rays, which hardly see H and put it too near the atom that it is bonded to."], "notes_on_the_results": {"notes": ["DFT reaches this structure both by itself and after a learned potential has taken the relaxation's first steps. No distortion of lower symmetry was looked for, except any that an order of spins or orbitals brings, so the crystal may be unstable against one.", "The strongest bonds, judged by their lengths, form separate FeC₁₈O₃N₅H₁₂ groups, and the shortest contact between those is H–H at 2.20 Å. Between atoms other than H it is C–O at 3.05 Å.", "The magnetic order is undecided, since the lowest states are too close to rank with confidence.", "The band gap runs from the top of the valence bands at the zone-boundary point k = (0.5, 0, 0) in the majority spin to the bottom of the conduction bands at a point near k = (0.12, 0, 0.14) in the other. The least direct gap within one spin lies at a point near k = (0.25, 0, 0.04). Here k is in the reciprocal axes of the conventional cell."]}, "run_times": {"relaxation_and_ground_state": ["The learned potential PET-OMat, first guess at the structure, which DFT may not use (78 atoms): 47 s on 4 vCPUs (AMD EPYC).", "r²SCAN+rVV10 single point, 47 runs: from 5 s (78 atoms, 12 k-points, light settings) to 4.1 min (156 atoms, 24 k-points, spin-polarised, light settings) on 16 vCPUs, summing to 31 min.", "r²SCAN+rVV10 relaxation, 15 runs: from 34 s (78 atoms, 12 k-points, spin-polarised, 2 steps) to 4.2 min (156 atoms, 16 k-points, spin-polarised, 14 steps) on 16 vCPUs, summing to 28 min.", "r²SCAN+rVV10 single point with band energies, 3 runs (78 atoms, 48 k-points, spin-polarised): from 2.0 min (bands at 29 k-points) to 3.0 min (bands at 50 k-points) on 16 vCPUs (Intel Xeon), summing to 7.2 min.", "Together these used 18 vCPU-hours."]}}